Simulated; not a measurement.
{"formula": "Mg(OH)F", "space_group": "P2_12_12_1", "property": "refractive index and optical absorption", "method": {"name": "r²SCAN by independent particles, moved to HSE06's gap, without excitons, local fields, phonons or spin–orbit coupling", "program": "dft", "known_error": "In our tests on 54 crystals with direct gaps over 1.2 eV, it missed the refractive index measured below the gap by 3% on average, while Abbe numbers were about a quarter too high, and absorption near the edge was often only half the measured."}, "notes": ["The onsets share the error of HSE06's gap. In our tests on 19 crystals other than halides to which it gave over 6 eV, HSE06 missed the measured gap, mostly an edge of absorption, by 0.65 eV on average, and was usually too narrow.", "The remaining notes are on the crystal's structure and ground state.", "The gap in r²SCAN is typically 20 to 30% too narrow, by our tests."], "structure": {"cell": {"a": 4.546, "b": 5.014, "c": 6.098}, "sites": [["Mg", "4a", 0.2427, 0.0046, 0.1248], ["O", "4a", 0.0002, 0.3511, 0.1231], ["H", "4a", 0.17, 0.468, 0.1226], ["F", "4a", -0.0042, 0.3332, 0.6261]], "relaxed_in": "r²SCAN", "starting_structure": "a calculated one from the Open Quantum Materials Database"}, "values": {"refractive_index_at_long_wavelengths": 1.48, "electronic_permittivity": 2.19, "refractive_index_at_589_nm": 1.49, "refractive_index_at_589_nm_by_polarisation": {"along a": 1.49, "along b": 1.49, "along c": 1.48}, "birefringence_at_long_wavelengths": 0.02, "birefringence_at_589_nm": 0.02, "abbe_number": 99, "onset_of_direct_absorption_at_1_per_μm_eV": 7.77, "onset_above_band_gap_eV": 0.08, "onset_of_direct_absorption_at_10_per_μm_eV": 8.61, "direct_absorption_at_589_nm_per_μm": 0, "efficiency_of_an_ideal_solar_cell_0.5_μm_thick_by_direct_absorption_percent": 0.0}, "ground_state": {"method": "r²SCAN", "program": "dft", "energy_above_hull_meV_per_atom": 0, "magnetic_order": "none"}, "notes_on_the_results": {"notes": ["Every transition is moved up by 1.20 eV, which makes the least direct gap 7.74 eV, as in HSE06. The band gap in HSE06 is 7.70 eV, and without phonons nothing is absorbed between the two.", "The transition across r²SCAN's least direct gap, at Γ, is allowed: its Kane energy 2|p|²/m is 2.76 eV, as a mean over polarisations (0.00 along a, 0.00 along b and 8.3 along c).", "Some polarisation reaches 1 per μm at 7.74 eV, and at 8.29 eV all of them do, a spread of 0.55 eV. By axis, it is first reached at 8.29 eV along a, 8.03 eV along b and 7.74 eV along c.", "Up to 15 eV, the mean ε₂, smoothed by 0.1 eV, has a peak of 2.4 at 14.2 eV."]}, "run_times": {"this_property": ["HSE06 single point with band energies (16 atoms, 32 k-points, bands at 1 k-point): 10 s on 16 vCPUs (Intel Xeon).", "r²SCAN single point with independent-particle optics (16 atoms, 120 k-points, 60-point k-mesh for the optics, 89 bands, k·p interpolation between the k-points): 54 s on 4 vCPUs (Intel Xeon).", "r²SCAN single point with independent-particle optics (16 atoms, 120 k-points, 1 k-point for the optics, 29 empty bands): 26 s on 4 vCPUs (Intel Xeon).", "Together these used 8.0 vCPU-minutes."]}}